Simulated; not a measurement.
{"formula": "NbFeSn2", "space_group": "I4mm", "property": "magnetic ground state among collinear orders", "method": {"name": "r²SCAN", "program": "dft", "known_error": "On metals of V to Ni other than oxides and halides in our tests, it told rightly whether a magnet has a net moment or is an antiferromagnet in 82 of 96, made strong magnets' net moments 14% too large on average, and gave moments to 13 of 22 that have no magnetic order. Its competing phases and elements may have used any of our builds. Put on one zero, their energies agreed within 0.13 meV per atom in nine of ten, but about one magnetic run in fifty ended in another state."}, "notes": ["The moments are spins alone, and a site's is that within a sphere whose radius is about 0.4 of its atom's shortest bond.", "The values with spin–orbit coupling rest on a further run, with no atom moved and the spins started along c. All the others leave it out.", "r²SCAN puts the magnetic metals Cr, Fe and Co too low in energy beside many of their compounds, so one that has been made can seem unstable, most of all where that element is among its competing phases.", "Plain r²SCAN's moments in the antiferromagnetic metals that we tested were about right where the measured ones are large, but 1 to 2 μB too high where those are about 2 μB or less. Plain r²SCAN also gives moments, small or large, to many metals that have no magnetic order."], "caution": "Some of these results are doubtful; see the notes after them.", "values": {"magnetic_order": "antiferromagnetic", "kind_of_order_is_decided_in_this_method": true, "net_moment_μB_per_formula_unit": 0.0, "site_moments_μB": {"Fe": [2.27, -2.27]}, "with_spin_orbit": {"sizes_of_spin_moments_μB": {"Fe": 2.27}}, "without_it_on_the_same_k_points": {"sizes_of_spin_moments_μB": {"Fe": 2.27}}, "list_of_orders": [{"order": "spins opposed in 1/4 of the Fe–Fe pairs at 3.17 Å, half at 4.48 Å and 1/4 at 8.16 Å", "energy_meV_per_magnetic_atom": -24}, {"order": "the ground state's order (spins opposed in half of the Fe–Fe pairs at 3.17 Å, all at 4.48 Å and half at 8.16 Å)", "energy_meV_per_magnetic_atom": -21}, {"order": "spins opposed in 1/4 of the Fe–Fe pairs at 3.17 Å, half at 4.48 Å and 3/4 at 8.16 Å", "energy_meV_per_magnetic_atom": -16.3}, {"order": "spins opposed in half of the Fe–Fe pairs at 3.17 Å, half at 4.48 Å and 1/4 at 8.16 Å", "energy_meV_per_magnetic_atom": -13.9}, {"order": "parallel spins", "energy_meV_per_magnetic_atom": 0}, {"order": "spins opposed in all of the Fe–Fe pairs at 3.17 Å, none at 4.48 Å and half at 8.16 Å", "energy_meV_per_magnetic_atom": 45}]}, "structure": {"cell": {"a": 3.156, "c": 15.864}, "sites": [["Nb", "2a", 0, 0, 0], ["Fe", "2a", 0, 0, 0.4074], ["Sn", "2a", 0, 0, 0.6248], ["Sn", "2a", 0, 0, 0.808]], "relaxed_in": "r²SCAN", "starting_structure": "a calculated one from the Alexandria database"}, "ground_state": {"method": "r²SCAN", "program": "dft", "energy_above_hull_meV_per_atom": 126}, "notes_on_the_results": {"notes": ["By their coarse meshes of k-points, the list's energies can be several meV off.", "Spins are opposed in half of the Fe–Fe pairs at 3.16 Å and in all at 4.46 Å. The spins form alternating (101) layers, 3.1 Å apart.", "This is the lowest state found from 13 collinear starts. The list's distances and energies, per Fe, are from rougher runs with fewer k-points, on the structure relaxed from parallel spins. With the two compared states relaxed and with the full k-points, this state lies 28 meV per Fe below parallel spins. The order that is lowest in the list has no final run to set against this one, so the pattern of the opposed spins is in doubt. The list leaves out further states, from +6.3 up.", "By our own fit to the orders' energies, the couplings compete. So a non-collinear order, which this search leaves out, may be lower.", "In its magnetic order, a distortion strains the crystal by up to 1.2%, which is averaged out in the structure that is given."]}}